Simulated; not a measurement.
{"formula": "Rb2LiVS4", "space_group": "Fddd", "property": "electronic permittivity and Born charges", "method": {"name": "HSE06 perturbation theory, with the ions held, on the structure from r²SCAN+rVV10", "program": "dft", "known_error": "In our tests of HSE06 on 19 crystals without moments, the electronic permittivity was typically 2% from the measured one, and at worst 35% too low."}, "notes": ["The indices and the reflectance, at normal incidence, hold well below the gap and above the vibrations, and the polarisability is by Clausius and Mossotti's relation. A single permittivity is a mean over directions, and the single index and the reflectance follow from the mean electronic permittivity. The principal indices are listed lowest first, and the birefringence is their spread.", "Tensors have x along a and y in the plane of a and b, and a Born tensor is that of the atom at its site's listed position, with a row for each direction of the field.", "The structure's stability wasn't tested in HSE06.", "The remaining notes are on the crystal's structure and ground state.", "The gap in r²SCAN+rVV10 is typically 20 to 30% too narrow, by our tests."], "structure": {"origin_choice": 2, "cell": {"a": 5.786, "b": 13.011, "c": 23.057}, "sites": [["Rb", "16g", 0.125, 0.125, 0.4463], ["Li", "8a", 0.125, 0.125, 0.125], ["V", "8b", 0.125, 0.125, 0.625], ["S", "32h", 0.0923, 0.28, 0.9283]], "relaxed_in": "r²SCAN+rVV10", "starting_structure": "a measured one from the Crystallography Open Database"}, "values": {"electronic_permittivity": 3.66, "refractive_index": 1.91, "principal_refractive_indices": [1.856, 1.898, 1.982], "birefringence": 0.125, "reflectance_below_the_gap": 0.098, "electronic_polarisability_Å3_per_formula_unit": 24.3, "electronic_permittivity_tensor": [[3.93, 0, 0], [0, 3.6, 0], [0, 0, 3.45]], "born_charges_e": [{"site": "Rb", "mean": 1.26, "tensor": [[1.12, 0.06, 0], [0.09, 1.36, 0], [0, 0, 1.31]]}, {"site": "Li", "mean": 0.7, "tensor": [[1.62, 0, 0], [0, 0.25, 0], [0, 0, 0.24]]}, {"site": "V", "mean": 2.36, "tensor": [[2.96, 0, 0], [0, 2.26, 0], [0, 0, 1.86]]}, {"site": "S", "mean": -1.4, "tensor": [[-1.71, 0.83, -0.69], [0.68, -1.3, 0.71], [-0.54, 0.62, -1.18]]}]}, "ground_state": {"method": "r²SCAN+rVV10", "program": "dft", "energy_above_hull_meV_per_atom": 0, "magnetic_order": "none"}, "run_times": {"this_property": ["HSE06 single point (16 atoms, 12 k-points): 16 s on 16 vCPUs (AMD EPYC).", "HSE06 DFPT permittivity and Born charges with their ground state (16 atoms, 12 k-points, further k-points of its own for the field's response): 39 s on 32 vCPUs (AMD EPYC).", "Together these used 25 vCPU-minutes."]}}